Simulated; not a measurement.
{"material": "amorphous Nb₀.₉Zr₀.₁O₂.₄₅ on monolayer WS₂", "family": "amorphous insulators on monolayer channels", "design": {"channel": "WS2", "host": "Nb", "guest": "Zr", "share": 0.1, "nitrogen": 0}, "what": "one cell of amorphous Nb₀.₉Zr₀.₁O₂.₄₅", "formula": "Nb26Zr3O71", "method": "Quenched from the melt with the learned potential PET-MAD, which also gave the vibrations, and relaxed with its cell in r²SCAN (our DFT code). The gap with vibrations is from one snapshot, so its difference from the gap at rest is noisy. A gap is at Γ. It passes over one filled level for every 20 anions, and up to as many empty ones that are spread over fewer than ten atoms. The number of empty levels that are passed over is 0 in r²SCAN, 0 in HSE06, and in dielectric-dependent PBE0 0 at rest and 2 in the snapshot. So those four gaps may not all end on the same level. With no empty level passed over in each, and the same filled ones, the gaps would be 3.43, 4.46, 5.14 and 4.81 eV. Our DFT code is version 0.2.0, and VASP is version 6.6.1, in our patched build r10. PET-MAD gives forces in two ways, as the gradient of its energy and by a quicker direct prediction, which needn't agree with it. This cell was quenched with the gradient, and the glasses in the method's own check against measurements with the direct forces. The optical permittivity is from r²SCAN in VASP.", "check_against_measurements": {"summary": "This method failed its check, against 20 barriers for holes by photoemission on MoS₂ and WS₂ of one or more layers. A change of insulator was 1.31 eV off (root mean square), where 0.5 was allowed and predicting no change gives 1.28. The values were 1.0 eV off, and the worst, one each of TiO₂ and ZnO, 2.5 eV. Three changes of channel on silica were 0.95 eV off, against 0.57. Six conduction edges by internal photoemission were from 0.4 eV too low to 1.4 eV too high. These figures are from before hydrogen was tethered to the anions in the melt. The channel's gap, which the barrier for electrons subtracts, is unchecked, as are the density, the permittivity and the bonds.", "properties": {}}, "caveats": ["By our own rule, a cell is partly crystallised if its cations' strongest Bragg peak is over half a perfect crystal's. Glassy ones have 0.15 to 0.4 of it, and some lie between.", "The hybrid's gaps of these glasses can miss those of real films by about 2 eV either way. Silica's is 9.9 eV against a measured 8.9 (Afanas'ev and Stesmans, 2000)."], "quench_ps": 13.8, "partly_crystallised": false, "density_g_cm3": 4.013, "optical_permittivity_zz": 4.164, "gap_ev": {"r2scan": 3.428, "hse06": 4.461, "dielectric_dependent_pbe0": 5.135, "dielectric_dependent_pbe0_with_vibrations": 5.096}, "cations": {"Nb": {"anions_around": 5.385, "median_bond_angstrom": 1.941}, "Zr": {"anions_around": 6.0, "median_bond_angstrom": 2.094}}, "largest_force_left_ev_angstrom": 0.055, "structure_from_learned_potential": {"lattice_angstrom": [[11.698, 0.0, 0.0], [0.0, 11.698, 0.0], [0.0, 0.0, 11.698]], "sites_fractional": [["O", 0.9176, 0.3283, 0.2275], ["Nb", 0.2168, 0.4147, 0.2474], ["Nb", 0.2067, 0.9254, 0.8964], ["Nb", 0.7084, 0.4398, 0.9008], ["O", 0.858, 0.0377, 0.9192], ["O", 0.7981, 0.1411, 0.407], ["O", 0.1963, 0.7697, 0.8926], ["Nb", 0.9432, 0.067, 0.7679], ["Nb", 0.4073, 0.1023, 0.4632], ["O", 0.7002, 0.6912, 0.4829], ["O", 0.8064, 0.9179, 0.4797], ["O", 0.1561, 0.0886, 0.1878], ["Nb", 0.5364, 0.632, 0.1819], ["Nb", 0.6742, 0.1986, 0.3342], ["O", 0.8513, 0.5247, 0.3661], ["O", 0.969, 0.094, 0.6136], ["O", 0.6809, 0.9789, 0.0213], ["O", 0.5448, 0.5574, 0.3276], ["Nb", 0.8485, 0.7183, 0.8285], ["O", 0.0217, 0.1736, 0.3743], ["Nb", 0.802, 0.4584, 0.1965], ["Nb", 0.4584, 0.936, 0.7048], ["O", 0.779, 0.0319, 0.7311], ["O", 0.0513, 0.7599, 0.2446], ["O", 0.4525, 0.5671, 0.6452], ["O", 0.3546, 0.3473, 0.6852], ["O", 0.2359, 0.5106, 0.5525], ["O", 0.9003, 0.4397, 0.5885], ["O", 0.5569, 0.9648, 0.8295], ["Nb", 0.1433, 0.6038, 0.8843], ["O", 0.3808, 0.2074, 0.0766], ["O", 0.4339, 0.4121, 0.4751], ["Zr", 0.938, 0.0352, 0.4571], ["O", 0.0694, 0.4733, 0.8105], ["O", 0.5886, 0.34, 0.0028], ["O", 0.3883, 0.9392, 0.4427], ["O", 0.1404, 0.5492, 0.2988], ["Nb", 0.6167, 0.9285, 0.1631], ["O", 0.5775, 0.8888, 0.5942], ["O", 0.1334, 0.3141, 0.1617], ["O", 0.5644, 0.4539, 0.814], ["O", 0.7922, 0.4155, 0.0427], ["Nb", 0.8675, 0.9652, 0.0682], ["O", 0.2146, 0.3459, 0.3844], ["O", 0.9591, 0.6726, 0.4652], ["O", 0.9318, 0.5639, 0.1757], ["Nb", 0.9996, 0.7702, 0.606], ["O", 0.9867, 0.6671, 0.8889], ["O", 0.5877, 0.7755, 0.1191], ["Nb", 0.4098, 0.467, 0.7692], ["O", 0.9167, 0.1063, 0.1373], ["O", 0.8241, 0.8301, 0.9486], ["O", 0.6953, 0.3471, 0.2746], ["O", 0.6724, 0.483, 0.5359], ["O", 0.2467, 0.9646, 0.0456], ["O", 0.8051, 0.3751, 0.8025], ["O", 0.2557, 0.8888, 0.2613], ["O", 0.9686, 0.2154, 0.8071], ["O", 0.7515, 0.5929, 0.8831], ["Nb", 0.3314, 0.0767, 0.1526], ["O", 0.9379, 0.8472, 0.7363], ["O", 0.6414, 0.0975, 0.2226], ["O", 0.1128, 0.3178, 0.6223], ["O", 0.6962, 0.5761, 0.1791], ["O", 0.1303, 0.7053, 0.6656], ["Nb", 0.015, 0.206, 0.2237], ["Nb", 0.3472, 0.7964, 0.3729], ["Nb", 0.6693, 0.8444, 0.4724], ["O", 0.366, 0.4088, 0.1968], ["O", 0.5486, 0.1794, 0.4366], ["Nb", 0.7172, 0.9424, 0.8493], ["O", 0.3276, 0.977, 0.8137], ["O", 0.3623, 0.3972, 0.9208], ["Nb", 0.2468, 0.3536, 0.5527], ["O", 0.0186, 0.9043, 0.0651], ["Nb", 0.1092, 0.9219, 0.2036], ["O", 0.7111, 0.8046, 0.7719], ["O", 0.3609, 0.1209, 0.3011], ["Nb", 0.0009, 0.6273, 0.3047], ["O", 0.4868, 0.5362, 0.0684], ["O", 0.0824, 0.0037, 0.8311], ["Nb", 0.443, 0.366, 0.0487], ["O", 0.866, 0.6565, 0.6611], ["O", 0.2917, 0.1901, 0.5135], ["O", 0.4341, 0.6885, 0.4741], ["O", 0.7863, 0.9053, 0.1916], ["O", 0.0074, 0.9647, 0.3095], ["O", 0.4027, 0.7083, 0.2457], ["Zr", 0.9775, 0.3679, 0.7256], ["O", 0.2885, 0.5793, 0.7877], ["O", 0.4597, 0.9794, 0.141], ["O", 0.2267, 0.7441, 0.4555], ["Nb", 0.5227, 0.5339, 0.4847], ["Zr", 0.297, 0.6674, 0.607], ["Nb", 0.8182, 0.5568, 0.5221], ["O", 0.4412, 0.0698, 0.6243], ["O", 0.3726, 0.8052, 0.6792], ["O", 0.5984, 0.8782, 0.332], ["O", 0.0347, 0.8968, 0.5245], ["O", 0.1758, 0.554, 0.0197]]}, "structure_after_r2scan": {"lattice_angstrom": [[11.553, -0.304, 0.168], [-0.304, 11.699, 0.086], [0.168, 0.086, 11.723]], "sites_fractional": [["O", 0.9087, 0.3198, 0.2233], ["Nb", 0.2145, 0.423, 0.2436], ["Nb", 0.2009, 0.9234, 0.9097], ["Nb", 0.7033, 0.4322, 0.8984], ["O", 0.8636, 0.0312, 0.915], ["O", 0.8013, 0.1516, 0.4267], ["O", 0.1909, 0.7682, 0.8983], ["Nb", 0.9538, 0.0622, 0.7625], ["Nb", 0.4055, 0.1079, 0.471], ["O", 0.6929, 0.6867, 0.4955], ["O", 0.7908, 0.9172, 0.4615], ["O", 0.1607, 0.0916, 0.1891], ["Nb", 0.5375, 0.6339, 0.1764], ["Nb", 0.6829, 0.1999, 0.3444], ["O", 0.8461, 0.5285, 0.3625], ["O", 0.9843, 0.0847, 0.6072], ["O", 0.6832, 0.9787, 0.0231], ["O", 0.549, 0.5686, 0.3271], ["Nb", 0.8491, 0.7163, 0.8313], ["O", 0.0198, 0.1721, 0.3656], ["Nb", 0.799, 0.4576, 0.1896], ["Nb", 0.4584, 0.9429, 0.7124], ["O", 0.788, 0.0231, 0.7267], ["O", 0.0526, 0.7592, 0.2421], ["O", 0.4559, 0.5721, 0.6431], ["O", 0.3462, 0.352, 0.6839], ["O", 0.2377, 0.5156, 0.5506], ["O", 0.8964, 0.4393, 0.584], ["O", 0.5623, 0.972, 0.8313], ["Nb", 0.1425, 0.5999, 0.8866], ["O", 0.376, 0.212, 0.0812], ["O", 0.428, 0.4201, 0.4739], ["Zr", 0.935, 0.0334, 0.4535], ["O", 0.0662, 0.4708, 0.8107], ["O", 0.5817, 0.3363, 1.0], ["O", 0.39, 0.9478, 0.4468], ["O", 0.1404, 0.5523, 0.3053], ["Nb", 0.6155, 0.9331, 0.1662], ["O", 0.5777, 0.8984, 0.598], ["O", 0.1338, 0.32, 0.1556], ["O", 0.5609, 0.4478, 0.8088], ["O", 0.7904, 0.4125, 0.0378], ["Nb", 0.8733, 0.957, 0.0651], ["O", 0.2111, 0.3494, 0.3789], ["O", 0.9611, 0.6685, 0.4663], ["O", 0.9414, 0.5551, 0.1735], ["Nb", 0.0025, 0.7661, 0.605], ["O", 0.9828, 0.6598, 0.8882], ["O", 0.5905, 0.7766, 0.1156], ["Nb", 0.4073, 0.4682, 0.768], ["O", 0.9233, 0.1026, 0.1262], ["O", 0.8255, 0.8244, 0.9522], ["O", 0.6914, 0.3472, 0.2758], ["O", 0.6677, 0.4744, 0.5331], ["O", 0.2499, 0.9587, 0.0571], ["O", 0.7995, 0.3674, 0.7989], ["O", 0.26, 0.8988, 0.2678], ["O", 0.9715, 0.2129, 0.7982], ["O", 0.7462, 0.5869, 0.8816], ["Nb", 0.3312, 0.0795, 0.1634], ["O", 0.9418, 0.8431, 0.7368], ["O", 0.6554, 0.0876, 0.2407], ["O", 0.1052, 0.322, 0.6134], ["O", 0.6978, 0.5738, 0.1715], ["O", 0.1342, 0.7084, 0.6628], ["Nb", 0.0123, 0.2077, 0.2155], ["Nb", 0.3612, 0.8025, 0.3678], ["Nb", 0.6522, 0.8364, 0.473], ["O", 0.3672, 0.4193, 0.196], ["O", 0.5526, 0.1861, 0.4451], ["Nb", 0.7197, 0.9384, 0.8504], ["O", 0.3292, 0.9728, 0.8274], ["O", 0.3531, 0.3988, 0.9213], ["Nb", 0.2457, 0.3586, 0.5457], ["O", 0.0282, 0.9043, 0.0607], ["Nb", 0.1129, 0.9189, 0.2049], ["O", 0.7065, 0.7988, 0.7805], ["O", 0.3682, 0.1273, 0.3061], ["Nb", 0.0001, 0.6229, 0.3054], ["O", 0.4926, 0.5397, 0.0585], ["O", 0.0886, 0.0054, 0.8335], ["Nb", 0.4364, 0.3712, 0.0459], ["O", 0.8635, 0.6537, 0.662], ["O", 0.2874, 0.1942, 0.5146], ["O", 0.4479, 0.7036, 0.4757], ["O", 0.7869, 0.9019, 0.191], ["O", 0.0039, 0.9628, 0.3053], ["O", 0.3998, 0.7041, 0.2433], ["Zr", 0.9723, 0.3679, 0.7224], ["O", 0.2879, 0.5816, 0.7882], ["O", 0.464, 0.9831, 0.1473], ["O", 0.2384, 0.7449, 0.4527], ["Nb", 0.5271, 0.5408, 0.4839], ["Zr", 0.303, 0.6715, 0.6067], ["Nb", 0.816, 0.5551, 0.5234], ["O", 0.4341, 0.0753, 0.6323], ["O", 0.3739, 0.8082, 0.6864], ["O", 0.5781, 0.8616, 0.3318], ["O", 0.0289, 0.8931, 0.5177], ["O", 0.1729, 0.549, 0.0216]]}, "run_times": ["r²SCAN and HSE06 on the channel in our DFT code, 2 runs (3 to 12 atoms): 22 to 28 s each on 16 vCPUs (AMD EPYC, Intel Xeon).", "melt and quench of the film with PET-MAD, 16 runs (119 atoms): 1,903 to 3,352 s each on 4 vCPUs (AMD EPYC).", "relaxation of the sheet on the film with PET-MAD and D3, 16 runs (155 atoms): 372 to 665 s each on 4 vCPUs (AMD EPYC, Intel Xeon).", "r²SCAN+rVV10 relaxation of the stack in our DFT code, 16 runs (155 atoms): 57 to 175 s each on 16 vCPUs (AMD EPYC, Intel Xeon).", "melt, quench and vibrations of the glass with PET-MAD, on its energy's gradient, 6 runs (100 atoms): 3,254 to 3,373 s each on 4 vCPUs (AMD EPYC).", "r²SCAN relaxation of the glass in our DFT code, 6 runs (100 atoms): 130 to 1,316 s each on 16 vCPUs (AMD EPYC, Intel Xeon).", "levels of the glass in our DFT code, once with HSE06 and twice with dielectric-dependent PBE0, 6 runs (100 atoms): 239 to 862 s each on 16 vCPUs (AMD EPYC, Intel Xeon)."]}